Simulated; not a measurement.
{"formula": "GdSI", "space_group": "Pmmn", "property": "lattice thermal conductivity", "of": {"temperature_K": 600}, "method": {"name": "the phonons' Boltzmann equation with three-phonon, four-phonon and isotope scattering but none by spins, and wave-like tunnelling between branches, on forces from r²SCAN+rVV10", "program": "The DFT code, phono3py 4.13 and FourPhonon 1.3, with our own scripts for the force constants", "known_error": "In our test of r²SCAN+rVV10 near 300 K on 14 crystals of layers or chains, and none of molecules, it was typically a factor of 1.4 from the measured value, and mostly too high. None of those was a metal or a magnet, or held hydrogen."}, "notes": ["The crystal is taken as perfectly ordered, and any mixing of its elements on one kind of site, as in a solid solution, would usually lower the conductivity, and greatly if their masses differ widely.", "The conductivity is a mean over directions, for the perfect lattice as it is at 0 K, whether or not that survives to this temperature.", "The force constants were fitted to the forces in 76 randomly displaced supercells, with Born charges found by perturbation theory with PBEsol, on the crystal as relaxed in that.", "The strongest bonds set the cubic forces' share, which says little of a loosely held atom.", "The carriers' medians are weighted by the heat that each mode carries, and that of the free path needn't be the product of the other two. These medians follow whichever modes still carry the heat, so more scattering can raise them.", "Branches are counted from the lowest at each wavevector.", "The phonons' mesh has 1,989 wavevectors, and a listed mode's share of the heat is that of all its equivalent wavevectors together. The modes nearest Γ also stand for the longer waves that the mesh misses, so their shares, and those of the lowest frequencies, depend on the mesh. The four-phonon rates are sampled at random, so the lifetime and share of a mode that is scattered mostly that way can be far off.", "Tunnelling between branches is in the conductivity, and is left out of the shares of the heat and of the medians.", "The heat capacity and the diffusivity too are the vibrations' alone.", "Wavevectors q are in the reciprocal axes of the conventional cell.", "The values leave out spin–orbit coupling.", "The remaining notes are on the crystal's structure and ground state.", "The gap in r²SCAN+rVV10 is typically 20 to 30% too narrow, by our tests.", "With spin–orbit coupling a gap in r²SCAN+rVV10 is usually too narrow, so it needn't be nearer the real one than the gap without.", "r²SCAN+rVV10 can choose the wrong magnetic order, or give one to a crystal that really has none."], "caution": "Some of these results are doubtful; see the notes after them.", "structure": {"origin_choice": 2, "cell": {"a": 4.232, "b": 5.376, "c": 9.202}, "sites": [["Gd", "2a", 0.25, 0.25, 0.1248], ["S", "2b", 0.25, 0.75, 0.0688], ["I", "2b", 0.25, 0.75, 0.6346]], "relaxed_in": "r²SCAN+rVV10", "starting_structure": "a calculated one from the Materials Project"}, "values": {"conductivity_W_per_m_K": 0.84, "conductivity_by_axis_W_per_m_K": {"a": null, "b": 1.2, "c": null}, "isotopically_pure_conductivity_W_per_m_K": 0.85, "conductivity_in_100_nm_grains_W_per_m_K": 0.77, "frequency_below_which_heat_is_carried_in_100_nm_grains_cm-1": {"50%": 65, "90%": 267}, "percent_of_heat_by_the_lowest_three_branches_in_100_nm_grains": 32, "lattice_thermal_diffusivity_mm2_per_s": 0.72, "isochoric_heat_capacity_MJ_per_m3_K": 1.17, "heat_carriers": {"median_free_path_nm": 3.2, "median_speed_km_per_s": 1.5, "median_lifetime_ps": 2.2, "percent_of_heat_capacity_that_carries_half_the_heat": 9.5}, "frequency_below_which_heat_is_carried_cm-1": {"50%": 59, "90%": 259}, "percent_of_heat_by_frequency_cm-1": {"0 to 50": 41, "50 to 100": 29, "100 to 150": 12, "150 to 200": 1, "200 to 250": 8, "250 to 300": 7, "over 300": 3}, "percent_of_heat_by_branch": {"1": 9, "2": 12, "3": 16, "4": 7, "5": 8, "6": 7, "7 to 18": 40}, "modes_that_carry_the_most_heat": [{"branch": 3, "at": "q = (1/17, 0, 0)", "equivalent_wavevectors": 2, "frequency_cm-1": 16, "speed_km_per_s": 3.4, "lifetime_ps": 44, "percent_of_heat": 2.6}, {"branch": 2, "at": "q = (0, 1/13, 0)", "equivalent_wavevectors": 2, "frequency_cm-1": 9, "speed_km_per_s": 1.9, "lifetime_ps": 120, "percent_of_heat": 2.2}, {"branch": 2, "at": "q = (1/17, 0, 0)", "equivalent_wavevectors": 2, "frequency_cm-1": 9, "speed_km_per_s": 1.9, "lifetime_ps": 74, "percent_of_heat": 1.3}, {"branch": 2, "at": "q = (1/17, 0, 1/9)", "equivalent_wavevectors": 4, "frequency_cm-1": 10, "speed_km_per_s": 1.7, "lifetime_ps": 34, "percent_of_heat": 0.8}, {"branch": 3, "at": "q = (1/17, 0, 1/9)", "equivalent_wavevectors": 4, "frequency_cm-1": 18, "speed_km_per_s": 3.1, "lifetime_ps": 8.9, "percent_of_heat": 0.7}, {"branch": 2, "at": "q = (1/17, 1/13, 1/9)", "equivalent_wavevectors": 8, "frequency_cm-1": 16, "speed_km_per_s": 1.8, "lifetime_ps": 14, "percent_of_heat": 0.7}, {"branch": 2, "at": "q = (0, 1/13, 1/9)", "equivalent_wavevectors": 4, "frequency_cm-1": 11, "speed_km_per_s": 1.8, "lifetime_ps": 23, "percent_of_heat": 0.6}, {"branch": 1, "at": "q = (0, 1/13, 0)", "equivalent_wavevectors": 2, "frequency_cm-1": 6, "speed_km_per_s": 1.4, "lifetime_ps": 58, "percent_of_heat": 0.6}], "heat_capacity_weighted_anharmonic_linewidth_percent_of_frequency": 5.9, "that_linewidth_without_four_phonon_scattering_percent": 2.7, "cubic_forces_at_classical_thermal_displacements_percent_of_harmonic": 27, "four_phonon_percent_of_heat_carrying_phonons_scattering": 38, "tunnelling_percent_of_conductivity": 10}, "ground_state": {"method": "r²SCAN+rVV10", "program": "dft", "energy_above_hull_meV_per_atom": 14, "magnetic_order": "antiferromagnetic"}, "notes_on_the_results": {"notes": ["The lowest value by direction isn't settled, since much of it is tunnelling between modes, which this method overestimates across weakly bound layers or chains. So only the highest counts as a value.", "The forces are those of the antiferromagnetic state that was calculated, at 0 K. Its spins then have less symmetry than the crystal, so the fit averages the force constants over their domains, and misses the harmonic forces by 1.2%. Heat that the spins carry is left out, and so is their scattering of phonons. That scattering would lower the lattice's part, above all where the spins are disordered. In our test at 300 K, MnF₂, MnO and MnTe, and NiO and Fe₂O₃ with a U, came out at 0.7 to 1.4 times their measured conductivities, but Cr₂O₃ at 3.4 times.", "The conductivity would be 91% higher without four-phonon scattering, and unchanged in the relaxation-time approximation. The rise without four-phonon scattering is more than those collisions' share suggests, partly since it rests on modes with little other scattering, which are sampled coarsely.", "Our own correction for the longest sound waves, which phono3py's mesh samples poorly, gives 5% of the conductivity.", "The grains' walls are taken to scatter every phonon. The conductivity in grains includes 0.09 W/(m K) of tunnelling, which was calculated again with the walls' scattering added to the modes' widths.", "Tunnelling isn't calculated again for the mean values without four-phonon scattering and with one isotope of each element, but is held at 0.09 W/(m K).", "By the fitted force constants, the lowest optical mode at Γ is 33 cm⁻¹, moving the atoms mostly along b, with 60% of its kinetic energy on I and 34% on Gd; and the lowest mode of the waves that double the cell, at q = (0, 0, 1/2), is 18 cm⁻¹, moving the atoms mostly along b, with 78% of its kinetic energy on Gd and 15% on S. Under 40 cm⁻¹ the fit can be off by tens of cm⁻¹, and can hide a weak instability. A mode can be low because its atoms are heavy, so these shares needn't show which atom is held most loosely.", "At 600 K its phonons are strongly damped. Heat then also shifts their frequencies, which is left out, and can change the value by a third or more.", "A separate calculation of its harmonic spectrum, by frozen waves, found no imaginary mode at its own wavevectors.", "The remaining notes are on the crystal's structure and ground state.", "The crystal lies 14 meV per atom above another structure of this formula, one built by analogy with a form of SmSI, in space group R-3m."]}, "run_times": {"this_property": ["Drawing of randomly displaced supercells: 1 s on 4 vCPUs (AMD EPYC).", "r²SCAN+rVV10 single point, 80 runs (spin-polarised): from 15 s (48 atoms, 2 k-points) to 55 s (60 atoms, 6 k-points) on 16 vCPUs (AMD EPYC), summing to 39 min.", "PBEsol single point (12 atoms, 32 k-points, spin-polarised): 15 s on 4 vCPUs (AMD EPYC).", "PBEsol relaxation, 2 runs (12 atoms, spin-polarised): 12 s (100 k-points, 2 steps) and 14 s (32 k-points, 7 steps) on 16 vCPUs (AMD EPYC).", "PBEsol single point with band energies, 3 runs (12 atoms, 100 k-points, spin-polarised): from 13 s (bands at 20 k-points) to 20 s (bands at 69 k-points) on 16 vCPUs (AMD EPYC), summing to 51 s.", "PBEsol DFPT permittivity and Born charges with their ground state (12 atoms, 45 k-points, further k-points of its own for the field's response, spin-polarised): 82 s on 16 vCPUs (AMD EPYC).", "phono3py and FourPhonon, phonon Boltzmann transport with three-phonon scattering and randomly sampled four-phonon processes, after a fit of force constants to given forces (6 atoms, 1,989 three-phonon q-points): 4.7 min on 16 vCPUs (AMD EPYC).", "Together these used 12 vCPU-hours."]}}